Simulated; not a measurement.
{"formula": "Fe3Al2Si3", "space_group": "P-1", "property": "point defect", "of": {"defect": "In on Si's site", "site": ["Si", "2i", 0.4582, 0.587, 0.6521]}, "method": {"name": "r²SCAN supercell at one k-point, searched from several starting structures in PBEsol, corrected for its size, and set against HSE06's band edges", "program": "VASP 6.6.1, with our DFT code for the band edges and the permittivity, and pydefect 0.10.1 for the correction", "known_error": "Twenty-four acceptors' levels were 0.26 eV from measured ones on average, and mostly too deep; formation energies were 0.5 eV off for Schottky and Frenkel pairs, nearly all in halides, and a like calculation of neutral oxygen vacancies was 0.8 eV off."}, "notes": ["Charges from +1 to −3 were calculated, in a supercell of 80 atoms whose images lie 9.9 Å apart. There, at one mean-value k-point, away from Γ, VASP relaxed 15 defect structures with PBEsol, and then, with r²SCAN, the best at each charge that the defect held. A relaxation stops, often at its first step in the second functional, once it is predicted to gain under 4 meV more in the first or 8 meV in the second, and that gain is counted. One that runs out of steps may have up to 50 meV left. The size correction (after Kumagai and Oba) uses a static permittivity of 37 to 49 by axis, from our DFT code's perturbation theory with r²SCAN. That functional gives this crystal a direct gap of only 0.43 eV, so the permittivity is a rough one, from a coarse k-mesh that avoids the points of high symmetry. Of three sites it is on the one that is lowest at a charge of −1, by 0.60 and 0.77 eV in PBEsol. Its other charges were started only there, and on another site its levels may differ.", "Only the nearest neighbours are listed, so longer bonds may be left out. HSE06 may make the gap of a non-magnetic compound of Fe far too wide, as it does pyrite's by over 1 eV, so levels may lie nearer one edge or both than is given. The edges' error also passes into the formation energies of charged states, and of those with a shallow or localised carrier.", "The remaining notes are on the crystal's structure and ground state.", "In an intermetallic compound, boride, carbide or silicide of a transition metal, the gap in r²SCAN can be too wide as well as too narrow."], "caution": "Some of these results are doubtful; see the notes after them.", "values": {"host_band_gap_eV": 1.0, "stable_charges": [0, -1, -2], "further_charges_may_be_stable": true, "transition_levels": [{"charges": "0/-1", "above_valence_band_eV": null, "below_conduction_band_eV": null}, {"charges": "-1/-2", "above_valence_band_eV": 0.61, "below_conduction_band_eV": 0.39}], "formation_energy_with_fermi_level_at_valence_band_top_eV": {"0": null, "-1": 1.94, "-2": 2.55}, "formation_energy_with_fermi_level_in_mid_gap_eV": 1.44, "growth_for_these_energies": {"favours_the_defect": "most", "chemical_potentials_from_elements_at_0_K_eV": {"In": 0.0, "Si": -0.34}, "in_equilibrium_with": ["elemental In", "solid FeAl₂ (structure by analogy)", "solid Fe₆AlSi₅ (structure by analogy)"]}, "unpaired_electrons": {"-1": 0, "-2": 1}, "capture_of_a_carrier": {"charge_before": -2, "captures": "hole", "zero_phonon_line_eV": 0.61, "relaxation_energy_eV": 0.11, "mean_phonon_energy_meV": 42, "huang_rhys_factor": 2.7, "classical_barrier_to_nonradiative_capture_eV": 0.55, "emission_peak_if_radiative_eV": 0.5, "emission_width_at_300_K_eV": 0.2}}, "structure": {"cell": {"a": 4.561, "b": 6.27, "c": 7.392, "alpha": 101.84, "beta": 106.79, "gamma": 100.59}, "sites": [["Fe", "2i", 0.0392, 0.2913, 0.4143], ["Fe", "2i", 0.1345, 0.3181, 0.0569], ["Fe", "2i", 0.3645, 0.028, 0.2328], ["Al", "2i", 0.0505, 0.6443, 0.272], ["Al", "2i", 0.4135, 0.6749, 0.0511], ["Si", "2i", 0.1802, 0.9771, 0.8876], ["Si", "2i", 0.2752, 0.0411, 0.5322], ["Si", "2i", 0.4582, 0.587, 0.6521]], "relaxed_in": "r²SCAN", "starting_structure": "a measured one from the Crystallography Open Database"}, "ground_state": {"method": "r²SCAN", "program": "our DFT code", "energy_above_hull_meV_per_atom": 0, "magnetic_order": "none"}, "notes_on_the_results": {"notes": ["Aligned by the mean electrostatic potential, HSE06's valence-band top lies 0.25 eV below r²SCAN's, and its conduction-band bottom 0.35 eV above r²SCAN's, whose gap is 0.40 eV with the supercell's settings. Unless it is said below, a deep level stays put while those edges move, so its depth changes by that edge's shift.", "The level (0/−1) isn't settled: at a charge of 0, not every starting structure settled in the search for a distortion that traps its hole. It isn't known whether the defect can turn positive.", "At a charge of −1, it has 5 Fe at 2.46 to 2.67 Å, 1 Si at 2.58 Å and 4 Al at 2.76 to 2.97 Å, where Si had 5 Fe at 2.28 to 2.50 Å, 1 Si at 2.46 Å and 4 Al at 2.77 to 2.99 Å. At a charge of −2, with one unpaired electron and 58% of the atoms' spin on four Fe, it has 5 Fe at 2.47 to 2.68 Å, 1 Si at 2.60 Å and 4 Al at 2.78 to 2.97 Å, where Si had 5 Fe at 2.28 to 2.50 Å, 1 Si at 2.46 Å and 4 Al at 2.77 to 2.99 Å.", "At a charge of −2 the defect can capture a hole from the valence-band top, which frees 0.61 eV. The atoms then move, by 0.8 amu^½ Å in mass-weighted distance, and give 0.11 eV to phonons, so the emission peaks at 0.50 eV. Of that relaxation, 0.03 eV is the correction for the cell's size, mostly for the ions' polarisation beyond it. The motion and its forces are only those within the cell. By the forces that set off that motion, the phonons' mean energy is 42 meV, and so the Huang–Rhys factor is 2.7. That makes the band 0.16 eV wide at half its height in the cold, and 0.20 eV at 300 K. The two states' parabolas cross 0.55 eV up, which is the classical barrier to capture without light. Any error in HSE06's gap passes into these energies. Stiff modes rule the phonons' mean energy, so the Huang–Rhys factor is a lower bound. In our tests in GaN, this method's emission peaks were 0.15 to 0.9 eV too low.", "These further numbers aren't settled. With a calculated band mass of 0.6 free-electron masses, a hydrogen-like model would bind the hole at a charge of 0 by under 0.01 eV.", "These numbers aren't settled, and are only for information. With the Fermi level at the valence-band top, the formation energy came out at 1.93 eV or less at a charge of 0. A bound isn't a run's energy, but that of the next charge with a weakly bound carrier added."]}, "run_times": {"this_property": ["Our DFT code, r²SCAN single point (16 atoms, 60 k-points): 6 s on 4 vCPUs (AMD EPYC).", "Our DFT code, HSE06 single point with band energies (16 atoms, 96 k-points, bands at 4 k-points): 4.7 min on 16 vCPUs (Intel Xeon).", "Our DFT code, r²SCAN single point with band energies (16 atoms, 112 k-points, bands at 4 k-points): 5 s on 16 vCPUs (AMD EPYC).", "Our DFT code, r²SCAN DFPT permittivity and Born charges with their ground state (16 atoms, 45 k-points): 81 s on 16 vCPUs (AMD EPYC).", "Our DFT code, r²SCAN DFPT Γ-point phonons with their ground state (16 atoms, 45 k-points): 42 s on 16 vCPUs (Intel Xeon).", "pydefect, finite-size charge corrections, 17 runs: 1 to 3 s each on 4 vCPUs, summing to 38 s.", "Its runs, timed or not, include those on the perfect crystal, and any on an element, but not those behind its hull of competing phases."]}}